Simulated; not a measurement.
{"formula": "ScFe2Ge2", "space_group": "I4/mmm", "property": "relaxed structure and formation energy", "method": {"name": "r²SCAN", "program": "dft", "known_error": "On magnetic metals in our tests, it missed measured formation enthalpies by 0.08 eV per atom and volumes by 2% on average. Its competing phases and elements may have used any of our builds. Put on one zero, their energies agreed within 0.13 meV per atom in nine of ten, but about one magnetic run in fifty ended in another state."}, "notes": ["A learned potential took the relaxation's first steps, and DFT finished it. No distortion of lower symmetry was looked for, except any that an order of spins or orbitals brings, so the crystal may be unstable against one.", "The hull is built from a list of measured and predicted phases of these elements, in the same method. Most of those were relaxed by a learned potential and then loosely by DFT, which in a few left the potential's cell as it was.", "In our tests the cohesive energies of 22 transition metals missed by 0.4 eV per atom on average, and a compound carries its elements' errors in proportion.", "The states at the Fermi level are averaged over about 0.1 eV.", "The formation energy is relative to hcp Sc (ferromagnetic in r²SCAN, unlike the real metal; the moments lower that metal by about 40 meV per Sc atom), ferromagnetic bcc Fe and diamond Ge.", "r²SCAN puts the magnetic metals Cr, Fe and Co too low in energy beside many of their compounds, so one that has been made can seem unstable, most of all where that element is among its competing phases. In our tests, the formation energies of CoSb, Co₂P, Zr₂Co, HfCo₂, FeGe, FeSi and Cr₃Si lay about 0.1 to 0.2 eV per atom above measured ones, but those of Pt's alloys with Cr or Fe (CrPt₃, FePt, FePt₃ and Fe₃Pt) lay about as far below.", "r²SCAN can give a metal moments that are too large, or that the real one lacks, and can choose the wrong order."], "values": {"formation_energy_eV_per_atom": -0.389, "energy_above_hull_meV_per_atom": 20, "cohesive_energy_eV_per_atom": 4.61, "band_gap_eV": 0.0, "states_at_fermi_level_per_eV_per_atom": 0.37, "unenhanced_sommerfeld_coefficient_mJ_per_K2_per_mol_of_atoms": 0.86, "density_g_per_cm3": 6.46, "volume_Å3_per_atom": 15.52, "magnetic_order": "ferromagnetic", "kind_of_order_is_decided_in_this_method": true, "net_moment_μB_per_formula_unit": 5.26, "dimensions_of_bonding": 3, "is_polar": false, "nearest_neighbours_Å": {"Ge–Ge": 2.4, "Fe–Ge": 2.43, "Sc–Ge": 2.92}, "neighbours": {"Sc": "8 Ge at 2.92 Å and 8 Fe at 3.32 Å", "Fe": "4 Ge at 2.43 Å, 4 Fe at 2.66 Å and 4 Sc at 3.32 Å", "Ge": "1 Ge at 2.40 Å, 4 Fe at 2.43 Å and 4 Sc at 2.92 Å"}, "shortest_distances_of_other_pairs_Å": {"Sc–Sc": 3.77}, "lowest_mixture_of_other_formulas": [{"formula": "ScFe6Ge4", "space_group": "R-3m", "share_of_atoms": 0.733, "formation_energy_eV_per_atom": -0.232, "structure_is_from": "OQMD"}, {"formula": "ScGe", "space_group": "Cmcm", "share_of_atoms": 0.267, "formation_energy_eV_per_atom": -0.895, "structure_is_from": "the Materials Project"}], "energy_above_that_mixture_meV_per_atom": 20}, "structure": {"cell": {"a": 3.767, "c": 10.938}, "sites": [["Sc", "2a", 0, 0, 0], ["Fe", "4d", 0, 0.5, 0.25], ["Ge", "4e", 0, 0, 0.3905]], "relaxed_in": "r²SCAN", "before_relaxation": {"source": "a calculated one from the Alexandria database", "space_group": "I4/mmm", "cell": {"a": 3.783, "c": 10.793}, "sites": [["Sc", "2a", 0, 0, 0], ["Fe", "4d", 0, 0.5, 0.25], ["Ge", "4e", 0, 0, 0.3876]]}}, "notes_on_the_results": {"notes": ["Another structure of this formula, one built by analogy in space group Pbcm, lies 22 meV per atom above the crystal.", "The relaxed crystal is itself among the listed phases, one built by analogy with a form of YFe₂Ge₂."]}, "run_times": {"relaxation_and_ground_state": ["The learned potential PET-OMat, first guess at the structure, which DFT may not use (5 atoms): 10 s on 4 vCPUs (AMD EPYC).", "r²SCAN single point, 10 runs: from 5 s (5 atoms, 147 k-points, spin-polarised) to 21 s (5 atoms, 1,568 k-points, spin-polarised) on 4 vCPUs (AMD EPYC), summing to 2.1 min.", "r²SCAN single point, 7 runs (spin-polarised): from 9 s (10 atoms, 288 k-points, light settings) to 34 s (20 atoms, 392 k-points) on 16 vCPUs (AMD EPYC), summing to 2.2 min.", "r²SCAN relaxation, 3 runs (5 atoms, 512 k-points): from 9 s (2 steps) to 16 s (spin-polarised, 5 steps) on 4 vCPUs (AMD EPYC), summing to 39 s.", "r²SCAN relaxation, 2 runs (10 atoms, spin-polarised): 22 s (256 k-points, 7 steps) and 22 s (588 k-points, 6 steps) on 16 vCPUs (AMD EPYC).", "r²SCAN single point with band energies (5 atoms, 1,568 k-points, bands at 256 k-points, spin-polarised): 14 s on 16 vCPUs (AMD EPYC).", "Together these used 62 vCPU-minutes."]}}